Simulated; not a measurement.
{"material": "amorphous SiO₂/largely crystalline HfO₂ with an oxide layer of 50% B and 50% Bi", "family": "dipole layers between amorphous silica and largely crystalline hafnia", "design": {"dopant": "Bi", "codopant": "B", "share": 50}, "added_cations_1e14_per_cm2": {"B": 3.63, "Bi": 3.63}, "method": "Learned potentials made this structure. NEP89 quenched the two films, and PET-MAD relaxed them, and then, with every mass set to 25 u, melted the middle of the stack at 5000 K, held it at 3200 K for 4.5 ps, cooled it to 1400 K in 9 ps and then to 100 K, and relaxed it. r²SCAN at 500 eV (PAW, Γ point, dipole correction) then relaxed it for up to 12 steps, towards 0.12 eV/Å. Atoms tagged 0 stayed where the potentials put them, and those tagged 2 moved as one body. The undoped stacks' and crystalline oxides' values were calculated beforehand in the DFT code, with the same PAW files. A threshold shift is the vacuum step of a blank, which is the same stack with a layer of HfO₂, less this stack's.", "check_against_measurements": "This method missed its check: for six elements, differences between mean shifts were 0.32 V off, where 0.25 was allowed and predicting no change gives 0.44. That supports a large change's direction, and not its size. The other quantities are unchecked. No measured shift was compared for B. No measured shift was compared for Bi.", "limits": "There is no silicon channel, gate metal or fixed charge, and the layer was put at the interface by hand. The potentials have no explicit long-range electrostatics. PET-MAD's energies favour large dipoles more than r²SCAN's do, so it probably exaggerates differences between layers. The slab's free faces can set its gap. The melt's height is fixed by an assumed volume for each oxide, which the added thickness mostly repeats.", "note": "This is one small glass. Its step scatters from glass to glass by 0.6 to 1.2 V, depending on the layer, so only the mean of many is a prediction. A state's shares are as the DFT code divides it among the atoms, and another division would give other shares.", "zero_of_the_shifts": "The blank only adds HfO₂ to HfO₂, which should shift nothing, yet its vacuum step lies 0.26 ± 0.05 V from that of the stack with no layer, for an unknown cause. So the zero of these shifts is unsure by about that much, and those from the blank were mostly more negative than the measured ones.", "threshold_shift_of_all_cells_V": {"mean": -0.601, "standard_error": 0.066, "cells": 128, "mean_from_the_stack_with_no_layer": -0.336}, "r2SCAN": {"vacuum_step_hafnia_less_silica_eV": -1.068, "slab_gap_eV": 3.596, "highest_filled_state_shares": {"O": 0.95, "Si": 0.0, "Hf": 0.05, "B": 0.0, "Bi": 0.0}, "lowest_empty_state_shares": {"O": 0.43, "Si": 0.0, "Hf": 0.08, "B": 0.02, "Bi": 0.47}, "threshold_shift_V": 0.614, "largest_force_left_eV_per_angstrom": 0.062, "dopants": {"B": {"effective_coordination_number": 2.97, "oxygen_bond_angstrom": 1.371, "share_of_its_oxygens_on_Si": 0.08, "share_of_its_oxygens_on_Hf": 0.92}, "Bi": {"effective_coordination_number": 4.22, "oxygen_bond_angstrom": 2.256, "share_of_its_oxygens_on_Si": 0.22, "share_of_its_oxygens_on_Hf": 0.89}}, "Si_O_Si_bridges": 42, "oxygens_on_one_Si": 12, "O_O_bonds": 0}, "structure_from_the_learned_potentials": {"cell_angstrom": [10.5, 10.5, 30.0], "elements": "O O Si Si Si O O O Si O O Si O O Si O Si O Si Si O O O O O Si O Si O O O O Si O Si Si O O Si O O O O Si O O O O O O Si O O Si O O O O O O Si O Si O Si Si O O O Si Si O O O O O O O Hf O O Hf O Hf O Hf Hf O Hf O Hf Hf O O Hf O O O Hf O O O O O O Hf O O Hf O O Hf O O Hf O Hf O Hf O Hf Hf Hf O Hf O Hf O O O Hf O O O O O O O O O Hf O O Hf O B Bi O O O B O O O O Bi O B Bi Bi B O O O", "tags": "11100011100110011011101000011110000000100010011110101111001111101011100022111121112122111221121122212221122111211111211112212211121212112211111211111111111111111111", "positions_angstrom": [[5.23, 10.295, 11.396], [9.619, 0.627, 11.111], [1.0, 6.874, 11.372], [5.177, 0.056, 7.232], [10.236, 8.836, 7.618], [8.065, 0.122, 8.931], [10.183, 1.984, 13.114], [2.14, 0.08, 10.928], [7.085, 2.906, 11.248], [1.141, 4.42, 8.011], [4.697, 5.555, 6.051], [1.22, 4.675, 13.276], [6.824, 2.463, 12.778], [2.021, 5.082, 5.647], [1.091, 3.98, 6.445], [1.982, 8.146, 11.323], [4.97, 9.619, 12.827], [6.965, 6.523, 7.195], [9.059, 10.035, 10.046], [4.954, 4.942, 9.92], [1.138, 6.193, 9.908], [5.476, 10.496, 8.795], [8.116, 6.778, 9.599], [4.266, 1.364, 6.833], [8.49, 2.088, 7.202], [3.159, 6.142, 6.177], [2.283, 10.496, 5.861], [5.235, 0.834, 10.157], [1.509, 6.165, 12.731], [0.974, 2.264, 10.401], [5.064, 6.365, 10.749], [9.384, 10.019, 6.822], [2.674, 8.983, 6.375], [4.204, 9.258, 6.952], [2.622, 1.268, 6.845], [8.585, 3.684, 6.858], [8.774, 4.814, 8.039], [2.877, 6.382, 7.764], [2.262, 1.36, 9.984], [6.706, 0.15, 6.626], [2.934, 7.616, 5.493], [1.292, 8.655, 7.207], [0.838, 9.685, 13.118], [8.154, 0.487, 7.353], [1.854, 2.555, 6.267], [8.253, 8.975, 11.02], [3.323, 4.736, 9.697], [5.801, 10.377, 14.027], [6.026, 4.096, 10.852], [9.471, 7.399, 7.425], [7.352, 4.335, 16.647], [7.084, 4.106, 6.268], [7.347, 6.665, 12.097], [10.248, 2.605, 11.501], [6.559, 1.729, 10.282], [5.339, 8.059, 12.823], [10.009, 3.853, 6.012], [5.543, 4.683, 8.415], [3.366, 9.728, 13.12], [9.911, 7.118, 11.587], [8.398, 7.336, 11.076], [5.188, 5.504, 13.344], [2.078, 9.534, 12.124], [2.164, 1.002, 8.405], [5.705, 6.576, 12.254], [2.068, 5.464, 8.828], [8.72, 3.113, 11.044], [3.865, 1.757, 10.167], [10.351, 0.497, 15.282], [8.352, 6.4, 8.057], [6.032, 5.204, 6.941], [10.206, 9.215, 9.198], [9.374, 3.315, 22.862], [1.869, 10.176, 22.243], [1.95, 9.336, 19.628], [6.533, 7.828, 18.306], [6.895, 5.904, 16.956], [8.379, 6.244, 19.372], [3.311, 8.576, 22.692], [6.398, 3.93, 15.378], [4.887, 3.418, 19.876], [10.128, 6.257, 15.942], [9.953, 8.66, 24.507], [5.915, 3.752, 21.602], [1.899, 1.581, 24.168], [3.08, 1.539, 22.505], [6.302, 1.916, 14.597], [5.045, 5.661, 21.656], [3.473, 9.676, 18.409], [4.128, 3.358, 22.658], [8.686, 1.397, 22.658], [0.611, 0.097, 20.56], [8.608, 9.653, 17.495], [6.81, 4.732, 23.403], [6.041, 10.412, 21.399], [6.042, 1.038, 19.749], [9.765, 7.01, 22.621], [7.212, 7.722, 24.433], [5.936, 6.596, 23.482], [4.379, 2.414, 14.763], [9.88, 10.151, 22.367], [1.504, 3.532, 22.369], [1.98, 8.627, 24.322], [4.825, 9.334, 19.867], [3.614, 1.074, 17.85], [0.626, 6.902, 24.082], [1.723, 6.791, 22.383], [2.233, 1.659, 20.72], [5.614, 7.484, 20.437], [2.445, 4.895, 20.542], [1.892, 5.007, 24.391], [9.998, 2.632, 15.133], [9.962, 1.765, 21.023], [9.794, 8.0, 15.069], [8.566, 8.264, 18.979], [6.779, 1.972, 22.062], [8.719, 5.219, 22.623], [8.965, 4.479, 16.328], [0.898, 3.262, 20.399], [10.004, 7.43, 17.594], [5.549, 2.133, 18.202], [3.023, 5.152, 22.683], [0.511, 3.364, 24.063], [4.3, 3.593, 17.292], [8.382, 8.519, 23.028], [9.895, 1.399, 24.35], [10.307, 9.342, 16.485], [7.71, 4.456, 20.808], [1.736, 9.742, 16.968], [7.379, 10.312, 23.026], [3.704, 4.66, 18.802], [9.916, 5.19, 24.403], [2.783, 6.509, 18.147], [5.396, 8.367, 22.245], [7.396, 6.858, 22.001], [3.46, 7.534, 20.864], [3.941, 6.743, 23.743], [4.307, 0.0, 22.93], [1.535, 6.377, 16.101], [10.0, 9.044, 20.022], [4.345, 4.482, 14.841], [7.314, 8.97, 20.598], [9.969, 4.839, 20.519], [0.687, 10.249, 23.956], [0.082, 4.603, 14.483], [6.275, 6.504, 18.0], [6.351, 9.373, 16.184], [0.561, 1.69, 18.772], [0.5, 3.993, 12.004], [1.148, 2.425, 16.514], [1.169, 2.53, 17.903], [8.222, 2.015, 15.223], [6.088, 0.928, 16.558], [3.847, 5.97, 16.1], [5.377, 5.952, 18.889], [1.509, 7.073, 20.059], [1.721, 3.665, 18.49], [8.672, 5.16, 20.083], [9.451, 10.404, 13.259], [2.751, 0.887, 15.823], [2.723, 6.343, 16.75], [7.118, 3.345, 17.881], [2.575, 4.126, 13.937], [4.381, 9.088, 16.721]]}, "structure_after_r2SCAN": {"cell_angstrom": [10.5, 10.5, 30.0], "elements": "O O Si Si Si O O O Si O O Si O O Si O Si O Si Si O O O O O Si O Si O O O O Si O Si Si O O Si O O O O Si O O O O O O Si O O Si O O O O O O Si O Si O Si Si O O O Si Si O O O O O O O Hf O O Hf O Hf O Hf Hf O Hf O Hf Hf O O Hf O O O Hf O O O O O O Hf O O Hf O O Hf O O Hf O Hf O Hf O Hf Hf Hf O Hf O Hf O O O Hf O O O O O O O O O Hf O O Hf O B Bi O O O B O O O O Bi O B Bi Bi B O O O", "tags": "11100011100110011011101000011110000000100010011110101111001111101011100022111121112122111221121122212221122111211111211112212211121212112211111211111111111111111111", "positions_angstrom": [[5.187, 10.368, 11.345], [9.599, 0.684, 11.043], [0.944, 6.898, 11.326], [5.177, 0.056, 7.232], [10.236, 8.836, 7.618], [8.065, 0.122, 8.931], [10.051, 2.071, 13.022], [2.117, 0.156, 10.934], [7.046, 2.939, 11.145], [1.141, 4.42, 8.011], [4.697, 5.555, 6.051], [1.095, 4.692, 13.149], [6.802, 2.407, 12.642], [2.021, 5.082, 5.647], [1.091, 3.98, 6.445], [1.822, 8.238, 11.323], [4.894, 9.647, 12.738], [6.965, 6.523, 7.195], [9.064, 10.041, 10.029], [4.923, 4.965, 9.898], [1.131, 6.254, 9.856], [5.476, 10.496, 8.795], [8.083, 6.789, 9.591], [4.266, 1.364, 6.833], [8.49, 2.088, 7.202], [3.159, 6.142, 6.177], [2.283, 10.496, 5.861], [5.193, 0.896, 10.102], [1.529, 6.155, 12.632], [0.928, 2.3, 10.325], [5.018, 6.409, 10.682], [9.384, 10.019, 6.822], [2.674, 8.983, 6.375], [4.204, 9.258, 6.952], [2.622, 1.268, 6.845], [8.585, 3.684, 6.858], [8.774, 4.814, 8.039], [2.877, 6.382, 7.764], [2.236, 1.412, 9.964], [6.706, 0.15, 6.626], [2.934, 7.616, 5.493], [1.292, 8.655, 7.207], [0.774, 9.859, 13.138], [8.154, 0.487, 7.353], [1.854, 2.555, 6.267], [8.275, 8.982, 11.02], [3.297, 4.726, 9.695], [5.749, 10.395, 13.916], [5.981, 4.149, 10.861], [9.471, 7.399, 7.425], [7.13, 4.411, 16.431], [7.084, 4.106, 6.268], [7.27, 6.684, 12.089], [10.168, 2.624, 11.389], [6.501, 1.816, 10.133], [5.259, 8.095, 12.734], [10.009, 3.853, 6.012], [5.543, 4.683, 8.415], [3.302, 9.764, 13.086], [9.851, 7.049, 11.592], [8.35, 7.333, 11.076], [5.02, 5.546, 13.272], [1.981, 9.615, 12.121], [2.164, 1.002, 8.405], [5.614, 6.596, 12.205], [2.068, 5.464, 8.828], [8.659, 3.151, 10.905], [3.833, 1.824, 10.131], [10.093, 0.568, 15.186], [8.352, 6.4, 8.057], [6.032, 5.204, 6.941], [10.206, 9.215, 9.198], [9.062, 3.397, 22.566], [1.556, 10.258, 21.947], [1.668, 9.44, 19.334], [6.282, 7.899, 18.04], [6.613, 5.969, 16.686], [8.047, 6.292, 19.099], [2.998, 8.658, 22.396], [6.204, 3.946, 15.166], [4.586, 3.537, 19.559], [9.856, 6.386, 15.651], [9.64, 8.742, 24.21], [5.597, 3.826, 21.314], [1.587, 1.663, 23.872], [2.768, 1.622, 22.209], [6.176, 1.935, 14.444], [4.743, 5.75, 21.363], [3.201, 9.794, 18.104], [3.816, 3.44, 22.362], [8.373, 1.479, 22.361], [0.311, 0.162, 20.271], [8.406, 9.741, 17.356], [6.497, 4.814, 23.106], [5.725, 10.48, 21.128], [5.679, 1.134, 19.496], [9.453, 7.092, 22.325], [6.899, 7.805, 24.137], [5.624, 6.678, 23.185], [4.223, 2.371, 14.574], [9.567, 10.233, 22.07], [1.191, 3.614, 22.072], [1.668, 8.71, 24.026], [4.548, 9.39, 19.562], [3.367, 1.189, 17.529], [0.313, 6.984, 23.786], [1.41, 6.873, 22.087], [1.946, 1.738, 20.423], [5.308, 7.553, 20.154], [2.154, 4.98, 20.243], [1.579, 5.089, 24.095], [9.799, 2.754, 14.977], [9.674, 1.841, 20.726], [9.487, 8.158, 14.844], [8.303, 8.316, 18.772], [6.464, 2.055, 21.776], [8.406, 5.301, 22.327], [8.733, 4.578, 16.098], [0.602, 3.33, 20.104], [9.736, 7.469, 17.357], [5.288, 2.224, 17.937], [2.71, 5.234, 22.386], [0.198, 3.446, 23.766], [4.067, 3.717, 16.947], [8.069, 8.601, 22.732], [9.582, 1.481, 24.054], [10.098, 9.408, 16.323], [7.4, 4.511, 20.531], [1.539, 9.78, 16.707], [7.066, 10.395, 22.73], [3.392, 4.755, 18.481], [9.603, 5.272, 24.107], [2.455, 6.611, 17.865], [5.083, 8.449, 21.948], [7.079, 6.943, 21.704], [3.148, 7.624, 20.584], [3.628, 6.825, 23.447], [3.994, 0.082, 22.634], [1.255, 6.648, 15.78], [9.764, 9.015, 19.834], [4.134, 4.474, 14.756], [7.044, 9.061, 20.338], [9.658, 4.866, 20.166], [0.374, 10.331, 23.66], [-0.103, 4.711, 14.298], [6.0, 6.579, 17.729], [6.17, 9.402, 16.023], [0.295, 1.736, 18.462], [0.392, 4.047, 11.858], [0.982, 2.49, 16.235], [0.952, 2.567, 17.618], [8.047, 2.085, 15.116], [5.942, 0.972, 16.405], [3.531, 6.051, 15.849], [5.058, 6.055, 18.583], [1.204, 7.179, 19.753], [1.479, 3.709, 18.209], [8.353, 5.188, 19.779], [9.308, 10.462, 13.199], [2.56, 0.939, 15.467], [2.416, 6.494, 16.459], [6.875, 3.45, 17.68], [2.368, 4.032, 13.862], [4.163, 9.188, 16.455]]}, "run_times": ["melt and quench of 2 cells with the learned potential PET-MAD, 64 runs (164 atoms): 2,165 to 8,249 s each on 4 vCPUs (AMD EPYC, Intel Xeon).", "r²SCAN relaxation, 128 runs (164 atoms): 113 to 926 s each on 16 vCPUs (AMD EPYC, Intel Xeon).", "HSE06 single point, 4 runs (164 atoms): 850 to 1,168 s each on 16 vCPUs (Intel Xeon)."]}